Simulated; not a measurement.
{"film": "Ni2Al3", "face": "Ni₂Al₃(10-11)", "precursor": "Ni(iPr-amd)2", "co_reactants": ["Al(CH3CH(CH2)CH3)3"], "abbreviations": {"CH3CH(CH2)CH3": "isobutyl, C4H9", "HiPr-amd": "N,N'-diisopropylacetamidine, C8H18N2", "iPr-amd": "N,N'-diisopropylacetamidinate, C8H17N2"}, "about": "A calculated cycle of thermal atomic layer deposition (ALD), in growth on one face of the film itself, so it says nothing of nucleation on another material. Its values are calculated, and use a measurement only where they say so. The precursor and the process may never have been tried, and volatility wasn't calculated. * marks an adsorbed species, (g) a gas and (s) a solid. Formulas show which atoms are joined, and no multiple bonds.", "caveat": "In rev-vdW-DF2's tests of this slab with Cl, CO and an adatom, a finer k-mesh than the energies' moved an energy of adsorption by up to 0.01 eV (0.9%), a wider cell (where the site was the same) by 0.01 eV (0.9%), and more held layers by 0.04 eV (2.9%), where the percentages are of those energies' mean size.", "series": ["Thermal ALD on Ni₂Al₃(10-11) with Al(CH3CH(CH2)CH3)3, in which the metal's precursor changes", "Thermal ALD on Ni₂Al₃(10-11) from Ni(iPr-amd)2, in which the co-reactant changes", "Thermal ALD from Ni(iPr-amd)2 and Al(CH3CH(CH2)CH3)3, in which the film or its face changes"], "conditions": "Ni(iPr-amd)2 at 10 Pa for 2 s, then Al(CH3CH(CH2)CH3)3 at 100 Pa for 10 s, each followed by 5 s in vacuum.", "method": {"slab": "The slab was cut from the crystal at rev-vdW-DF2's lattice (a = 4.023, c = 4.895 Å), and is 8.5 Å thick, with its lowest 56% of atoms held and Al outermost. In rev-vdW-DF2 it had the lowest surface energy of 27 endings of 9 low-index faces that aren't polar, each in its smallest cell, at chemical potentials midway between those of the film's equilibria with its two neighbouring solids.", "dft": "Plane-wave PAW DFT in our DFT code. Each adsorbed fragment and each step was calculated alone on a slab about 11 to 14 Å wide. Learned potentials proposed poses and paths, and rev-vdW-DF2 gave the structures and the adsorbates' harmonic vibrations. r²SCAN+rVV10, optB88-vdW and RPBE are single points on those. optB88-vdW is close kin to rev-vdW-DF2, so their agreement shows little. RPBE has no dispersion, and can leave a molecule unbound on those structures, which acts as a false barrier to its landing, so its kinetics means little for bulky precursors.", "network": "The steps were listed by rule: the loss of each ligand, the scissions of small fragments, chosen transfers of H and of ligands, and the ways to volatile products. A step outside that list may be faster. A metal complex or silane that any of our cycles doses is taken only in the pose in which it lands, even where a step makes it on the face. Some have a form that is lower by 0.2 to about 2 eV, so such a step can be far too slow. A larger ligand breaks down only by the one or two routes that a rough search with the learned potential PET-MAD found easiest, and takes H in one order. That choice matters: for one Ru precursor, adding other cycles' carbon fragments cut the growth 7 to 600 times, and the precursor's own deposition thousands of times. The co-reactant by itself runs on all this cycle's steps, which depend on the precursor's ligands, so its own deposit, and whether growth counts as self-limited, can differ greatly between cycles on one face.", "rates": "Harmonic transition-state theory, on the adsorbates' own modes less a saddle's lowest, with those under 50 cm⁻¹ raised to that, and ideal gases with their full entropy. There's no tunnelling, and equivalent paths count once. Diffusion and a molecule's landing in its adsorbed state are assumed to have no barrier. An atom joins or leaves a solid, with no barrier, as a bare adatom. On a flat face a lone one usually lies well above the solid, so the last ligand may leave more easily at a real step or island. A metal atom can also do so with one of the face's O, as at a kink, and in a further run with one halogen. Either can give etching, which may or may not be real. Where DFT's layers of a compound film's own elements, or of Al or Zn, gather into islands, atoms also pass straight between those and the solids, which can speed etching as well as growth, though a step's values are a lone adatom's. Other atoms first have to leave theirs.", "simulation": "Our own mean-field rate equations, with 15 sites a nm² and nothing fitted to measurements, ran from the clean face for up to 100 cycles. Residues can go on building up for thousands, so even a growth that isn't marked as still changing may later fall, or stop. By-products never return, one with a metal, Si or B but no C or H leaves no faster than its vapour pressure in that functional allows (where it isn't also a reactant, and the calculated solids and 100 Pa of O2 can make it up; RPBE's is often many powers of ten above the others', and can give false etching), and the face keeps its structure. In a cycle, residues stay on top and block the face, and a solid that their chemical potentials favour is only noted. The precursor was also run by itself, on the steps that all its cycles on this face share, and once more with its metal's carbides, nitrides, oxides and phosphides free to grow and one atomic layer of the film within reach. Any carbon of its own can also become graphite, with no barrier, in a third such run, and in no other. In those three its own O, and its N except on a nitride, are crowded as its other fragments are. No other solid has a surface of its own, so the model can miss the growth of an oxide that ends a real window. The cycles ended sooner only where they repeated exactly, or were very slow to integrate. Any others are marked as still changing if their deposit varied by over 5% plus 0.005 atoms a nm² in the last 30, unless they swing. A swing's mean can depend on the time steps. The metal and each calculated compound of the film's two elements can grow, with no barrier to nucleation or to mixing, though a bare metal atom reaches a compound only through its pure solid, and one atomic layer of the earlier film can react in each cycle, or in the whole of a reactant's run by itself. Many windows rest on that depth. Bare foreign adatoms that are under 1e-20 a site name no solid, unless the face also holds islands of them, or bare carbon chains.", "crowding": "A fragment's binding weakens as in DFT's layers of it, or of one with the same two or more atoms other than H, and steeply beyond the densest, which a small cell can make too sharp for a large ligand. Any other, and NH3, is raised by the layer's spreading pressure times its van der Waals footprint, and if it's volatile by at most its binding. Any attraction in DFT's layers is left out, unless single atoms gather into islands. A gas with a calculated vapour pressure counts as volatile above 1e-4 Pa, a sharp switch that can itself start or stop the growth. Only this cycle's own layers lend their curves, so another cycle on this face may crowd the same fragment differently. A molecule that may lie on top of the layer takes almost no room, so one that evaporates slowly can pile up past a layer. A metal complex's saddle is raised as its reactants are, and any other by the mean of its two sides. There are no hydrogen bonds between unlike species, so NH3 and H2O are hindered too much. In 5678 of our rev-vdW-DF2 calculations of a fragment or a saddle in a layer of another, made after this rule was chosen, the mean rise was 0.52 eV, and 0.80 eV by this rule, whose mean error was 0.50 eV (77% of the rises' mean size). 40% of those layers were of O, CO, Cl or F, and 75% on pure metals. A full layer can jam, since a step's products need their whole size in it, which can give a false lack of growth. Growth can be very sensitive to those sizes: making one residue 7% smaller cut one cycle's a hundredfold, and giving fragments that differ only in H their own sizes, in place of one, moved some onsets by over 200 K, in several functionals alike. The model also assumes that H crowds only H, that bare metal atoms crowd only each other, that a co-reactant's own O, N, halogen, Si, B, Al or Zn species crowd only each other (but for O beside a halide or oxide precursor), and that all the rest crowd each other. In DFT's layers those groups do crowd each other. The assumption stands in for a real layer's defects and for reactions on top of it, so the groups' amounts can add up to more than a real face holds. One further run has a single group. Where a layer was calculated in two cells, and its lone fragment binds more strongly in the wider one than in the narrower, that gain is left out, as is any smaller repulsion."}, "checks_against_measurements": ["This model missed our pass mark against published processes (70% of each outcome right, and temperatures within 50 K, better than guessing their median and 75% in order). So did an earlier version, whose cases guided its changes. It ran at its own doses, on flat faces, and is fitted to no case, but wasn't built blind to any. Growth counted, self-limited or not, at any temperature that the paper tried, unless one foreign solid stayed favoured. The figures are rev-vdW-DF2's. Its new cases are too few for a pass. Of 6 processes that grew the metal, it grew it in 3, but all of those are just old cases with one more dose. In 6 that grew an oxide or a nitride, it grew no metal, but nothing else either. For 7 precursors, its temperatures of decomposition were a mean 219 K from the published ones (42% of the absolute temperature; +162 K with its sign), or 120 K (23%; +40 K) if their carbon can become graphite, against 85 K for guessing their median. Many of the published ones are only upper bounds, and one is disputed. On the old cases, which are no test of the changes, it grew the metal in 19 of the 24 that did (RPBE in 4, and rev-vdW-DF2 in 2 if every adsorbate crowds every other), and wrongly in 3 of the 11 that didn't. It was off by 78 K (16%; +58 K) in 18 lowest reported temperatures of growth, against 47 K for guessing, and by 267 K (50%; +255 K) in 8 of decomposition, or 126 K (24%; +37 K) with graphite, against 86 K. Temperatures outside 50 to 650 °C count as those ends, and without graphite 9 of the 15 precursors didn't decompose below 650 °C. Most of the processes that grew the metal burn the ligands of Ru, Rh or Ir, and none confirms the model's growth from a chloride, or of a silicide or an aluminide.", "The model also missed our pass mark on published processes for Co, Cu, Ni, Pt, W and four nitrides, with no silicide or aluminide among them. They were listed beforehand, but the model was then changed after runs on closely related cycles, and a few weren't calculated. In rev-vdW-DF2 it grew the metal in 13 of 15 that did (7 if every adsorbate crowds every other, and 4 in RPBE), though two of those were only a Cu precursor's own decomposition. The count stayed at 13 until more of nitrogen's steps were added, which made it 14, but that came after these results had been seen, so the gain is no test. It grew the metal in just 2 of 12 more that had been set aside as poorer tests. It grew a conducting nitride in 2 of 10 that did, and only from 450 °C. Of 28 that gave an oxide, another nitride or nothing, it wrongly grew the conductor in 11 (4 with that crowding), and nothing in 14. With O₂ or O₃ as the only co-reactant, all 12 processes of Co, Cu, Ni and W really gave oxides, but it gave the metal in 7. It was off by a mean 122 K (23% of the absolute temperature; +89 K with its sign) in 11 lowest reported temperatures of growth, most of all on the nitrides, against 79 K for guessing their median. In 11 temperatures of decomposition, many only bounds and none on Cu or Ni, it was off by 264 K (51%; +264 K), or 135 K (26%; +84 K) with graphite, against 66 K. Those figures count as 650 °C the 2 that didn't grow below that, and the 7 that didn't decompose (1 with graphite).", "Against the tabulated enthalpies of 26 whole reactions of 12 precursors (halides, carbonyls and RuO₄), for each molecule of precursor, the mean absolute error was 1.57 eV (47% of the mean size) in rev-vdW-DF2, 1.59 (47%) in r²SCAN+rVV10, 1.94 (57%) in optB88-vdW and 1.76 (52%) in RPBE. Every one was too far uphill in every method, so the methods' spread doesn't show this error. VASP repeated three of them in all but RPBE, and was a further 0.05 to 0.36 eV uphill (2% to 13% of the error). In rev-vdW-DF2, 93 differences between them of over 0.3 eV (5.1 on average) were 15% off, and 95% had the right sign. So rev-vdW-DF2 missed our pass mark (0.5 eV and 15%). For 3 that burn two precursors' ligands, the mean absolute error was 5.53 eV (8.9% of the mean size) in rev-vdW-DF2, 4.46 (7.1%) in r²SCAN+rVV10, 5.67 (9.1%) in optB88-vdW and 4.88 (7.8%) in RPBE. So rev-vdW-DF2 missed our pass mark (the same).", "Against 15 barriers of small molecules on Ru, Rh, Ir and NiAl, derived from measurements (three are those of functionals that match molecular beams, one of them RPBE), the mean absolute error was 0.41 eV (46% of the mean size) in rev-vdW-DF2, 0.50 (55%) in r²SCAN+rVV10, 0.35 (39%) in optB88-vdW and 0.16 (18%) in RPBE. On average rev-vdW-DF2 put the 7 from the gas 0.56 eV (77%) too low, the 5 splittings on the surface 0.29 eV (31%) too low and the 3 recombinations 0.28 eV (22%) too high. In rev-vdW-DF2, 29 differences between them of over 0.2 eV (0.87 on average) were 58% off, and 86% had the right sign. So rev-vdW-DF2 missed our pass mark (0.2 eV and 25%, with differences under 50% off and 85% right in sign). RPBE met it. Trends between faces are barely tested. No measured case had a halogen, a precursor or a large ligand, or was on Mo or a silicide.", "Against 9 binding energies of H, O and small molecules on Ru, Rh and Ir, derived from measurements, the mean absolute error was 0.33 eV (29% of the mean size) in rev-vdW-DF2, 0.49 (43%) in r²SCAN+rVV10, 0.33 (29%) in optB88-vdW and 0.29 (25%) in RPBE. In rev-vdW-DF2, all of them were too strong. RPBE's error is mostly that of NH₃ and two alkanes, which it binds too weakly or not at all. In rev-vdW-DF2, 7 differences between them of over 0.2 eV (0.61 on average) were 25% off, and 100% had the right sign. So rev-vdW-DF2 missed our pass mark (0.2 eV and 25%, with differences under 50% off and 85% right in sign). Trends between faces are barely tested. No measured case had a halogen, a precursor or a large ligand, or was on Mo or a compound."], "this_network": {"fragments": 75, "steps": {"with a saddle": 109, "with no saddle on their lowest proposed path": 1}, "layers": 15}, "how_steps_are_given": "Each functional's list is the reaction energy and the barrier (electronic, in eV), and log10 of the rate constant per second at 200, 300 and 400 °C. All are for the bare face, and count from reactants that lie apart, so crowding changes them. A rate is the constant times each reactant's coverage, and a landing's is for one site at its dose's pressure. The bonds and the prefactor are rev-vdW-DF2's, and the prefactor goes with the electronic barrier at 300 °C. The lists of fastest steps rank only scissions, chosen transfers and desorption, and not additions or most other reverse steps, which may be faster.", "cycle": {"simulation": "rev-vdW-DF2's at 175 °C", "outcome": "growth, off the film's composition, with solid AlN favoured; the co-reactant by itself, from the clean face, goes on depositing its own metal", "its last cycle's balance for each Ni atom, to two figures, without traces but with side reactions, which an endless supply of gas can make huge": "Ni(iPr-amd)2(g) + 88 Al(CH3CH(CH2)CH3)3(g) → 0.034 Ni2Al3(s) + 0.92 NiAl3(s) + 83 Al(s) + 2 Al(CH3CH(CH2)CH3)2(iPr-amd)(g) + 260 CH3C(CH2)CH3(g) + 130 H2(g)", "route": "One closed route along that cycle's net flows, for one unit of NiAl3. Others run beside it, so its net reaction needn't be the balance.", "net": {"reaction": "Ni(iPr-amd)2(g) + 5 Al(CH3CH(CH2)CH3)3(g) → NiAl3(s) + 2 Al(CH3CH(CH2)CH3)2(iPr-amd)(g) + 11 CH3C(CH2)CH3(g) + 11/2 H2(g)", "electronic energy, and free energy at 200, 300 and 400 °C with each gas at 1 bar, in eV": {"rev-vdW-DF2": [1.55, -8.6, -10.39, -12.19], "r²SCAN+rVV10": [2.45, -7.71, -9.5, -11.3], "optB88-vdW": [1.91, -8.25, -10.04, -11.83], "RPBE": [-0.31, -10.47, -12.26, -14.05]}, "agreement": "The functionals agree on the sign at 300 °C, where they differ by up to 2.76 eV, or 26% of its mean size.", "by_other_methods": {"about": "Enthalpy at 298 K, partly from measurement. The gases and the solid's free atoms are in each method, in Gaussians, with rev-vdW-DF2's vibrations. The atoms condense by their elements' measured enthalpies of sublimation (CRC Handbook, 2000), and a compound forms from its elements in rev-vdW-DF2. It has no spin–orbit coupling, whose lowering of a heavy atom would put deposition further downhill. No rate or simulation uses it. Against the tabulated enthalpies of 12 reductions of gaseous halides and oxides by H₂, the mean absolute error was 0.46 eV (20% of the mean size) in ωB97M-V, 0.55 (23%) in ωB97M(2) and 0.35 (15%) in CCSD(T). So ωB97M-V missed our pass mark (0.5 eV and 15%). On the 26 reactions by which the slabs' methods were checked, the mean absolute error was 0.72 eV (21% of the mean size) in ωB97M-V, 0.85 (25%) in ωB97M(2) and 0.32 (9.4%) in CCSD(T). On the 3 that burn ligands, the mean absolute error was 1.68 eV (2.7% of the mean size) in ωB97M-V, 1.68 (2.7%) in ωB97M(2) and 0.32 (2.1%) in CCSD(T) (on the 1 that gave a value). No scored case had Rh or Ir. The double hybrid ωB97M(2) can break down on Ni and Co complexes: it gives 4.0 eV for Ni(CO)4 → Ni + 4 CO, over twice CCSD(T)'s 1.9. No scored case had Co.", "enthalpy_at_25_°C_eV": {"ωB97M-V": 1.32, "ωB97M(2)": 1.55}}}, "doses": [{"dose": "Ni(iPr-amd)2", "sum": "Ni(iPr-amd)2(g) + 2 Al(CH3CH(CH2)CH3)* + 3 Al* → NiAl3(s) + 2 Al(CH3CH(CH2)CH3)(iPr-amd)*", "steps": [{"step": "Ni(iPr-amd)2(g) → Ni(iPr-amd)2*", "rev-vdW-DF2": [-5.19, 0.0, 3.6, 3.6, 3.6], "r²SCAN+rVV10": [-5.25, 0.0, 3.6, 3.6, 3.6], "optB88-vdW": [-5.4, 0.0, 3.6, 3.6, 3.6], "RPBE": [-2.07, 0.0, 3.6, 3.6, 3.6]}, {"step": "Ni(iPr-amd)2* → Ni(iPr-amd)* + iPr-amd*", "rev-vdW-DF2": [-1.27, 0.58, 7.4, 8.5, 9.3], "r²SCAN+rVV10": [-1.32, 0.67, 6.5, 7.7, 8.6], "optB88-vdW": [-1.24, 0.56, 7.6, 8.7, 9.4], "RPBE": [-1.87, 0.47, 8.6, 9.5, 10.1], "bonds_at_the_saddle": "Ni–N 2.77 Å", "log10_prefactor": 13.6}, {"step": "Ni(iPr-amd)* → Ni* + iPr-amd*", "rev-vdW-DF2": [-0.15, 2.2, 4.1, 5.4], "r²SCAN+rVV10": [-0.02, 1.27, -0.2, 2.1, 3.8], "optB88-vdW": [-0.18, 1.01, 2.6, 4.4, 5.7], "RPBE": [-0.37, 0.9, 3.8, 5.4, 6.5], "bonds_at_the_saddle": "Ni–N 4.30 Å", "log10_prefactor": 13.3}, {"step": "Al(CH3CH(CH2)CH3)* + iPr-amd* → Al(CH3CH(CH2)CH3)(iPr-amd)*", "times": "2", "rev-vdW-DF2": [0.12, 1.21, -0.4, 1.8, 3.4], "r²SCAN+rVV10": [0.13, 1.42, -2.7, -0.1, 1.7], "optB88-vdW": [0.06, 1.17, 0.0, 2.2, 3.7], "RPBE": [0.84, 1.54, -4.0, -1.2, 0.8], "bonds_at_the_saddle": "Al–N 2.78 Å", "log10_prefactor": 12.4}, {"step": "Ni* → Ni(s)", "reaction_energy_eV": {"rev-vdW-DF2": 0.06, "r²SCAN+rVV10": -0.2, "optB88-vdW": 0.13, "RPBE": 0.2}}, {"step": "1/3 Ni(s) + Al* → 1/3 NiAl3(s)", "times": "3", "reaction_energy_eV": {"rev-vdW-DF2": -0.47, "r²SCAN+rVV10": -0.54, "optB88-vdW": -0.41, "RPBE": -0.43}}]}, {"dose": "Al(CH3CH(CH2)CH3)3", "sum": "2 Al(CH3CH(CH2)CH3)(iPr-amd)* + 5 Al(CH3CH(CH2)CH3)3(g) → 2 Al(CH3CH(CH2)CH3)2(iPr-amd)(g) + 2 Al(CH3CH(CH2)CH3)* + 3 Al* + 11 CH3C(CH2)CH3(g) + 11/2 H2(g)", "steps": [{"step": "Al(CH3CH(CH2)CH3)3(g) → Al(CH3CH(CH2)CH3)3*", "times": "5", "rev-vdW-DF2": [-1.48, 0.0, 4.8, 4.7, 4.7], "r²SCAN+rVV10": [-1.59, 0.0, 4.8, 4.7, 4.7], "optB88-vdW": [-1.57, 0.0, 4.8, 4.7, 4.7], "RPBE": [0.3, 0.3, -4.6, -3.9, -3.4]}, {"step": "Al(CH3CH(CH2)CH3)3* → Al(CH3CH(CH2)CH3)2* + CH3CH(CH2)CH3*", "times": "5", "rev-vdW-DF2": [-0.86, 0.03, 12.5, 12.5, 12.5], "r²SCAN+rVV10": [-0.91, 0.06, 12.1, 12.3, 12.3], "optB88-vdW": [-0.84, 0.03, 12.5, 12.5, 12.6], "RPBE": [-1.04, 0.01, 12.7, 12.7, 12.7], "bonds_at_the_saddle": "Al–C 2.47 Å", "log10_prefactor": 12.8}, {"step": "Al(CH3CH(CH2)CH3)2* → Al(CH3CH(CH2)CH3)* + CH3CH(CH2)CH3*", "times": "5", "rev-vdW-DF2": [-0.65, 0.12, 11.0, 11.2, 11.4], "r²SCAN+rVV10": [-0.63, 0.15, 10.7, 11.0, 11.2], "optB88-vdW": [-0.69, 0.11, 11.1, 11.3, 11.5], "RPBE": [-0.82, 0.0, 12.4, 12.4, 12.4], "bonds_at_the_saddle": "Al–C 2.50 Å", "log10_prefactor": 12.3}, {"step": "Al(CH3CH(CH2)CH3)* → Al* + CH3CH(CH2)CH3*", "times": "3", "rev-vdW-DF2": [-0.24, 0.86, 3.9, 5.4, 6.6], "r²SCAN+rVV10": [-0.2, 0.96, 2.8, 4.6, 5.8], "optB88-vdW": [-0.24, 0.92, 3.2, 4.9, 6.1], "RPBE": [-0.1, 1.02, 2.2, 4.1, 5.4], "bonds_at_the_saddle": "Al–C 2.48 Å", "log10_prefactor": 13.0}, {"step": "Al(CH3CH(CH2)CH3)(iPr-amd)* + CH3CH(CH2)CH3* → Al(CH3CH(CH2)CH3)2(iPr-amd)*", "times": "2", "rev-vdW-DF2": [1.26, 1.9, -8.4, -4.8, -2.3], "r²SCAN+rVV10": [1.29, 1.98, -9.3, -5.5, -2.9], "optB88-vdW": [1.23, 1.95, -8.9, -5.2, -2.6], "RPBE": [1.36, 2.09, -10.5, -6.5, -3.7], "bonds_at_the_saddle": "Al–C 2.36 Å", "log10_prefactor": 11.9}, {"step": "Al(CH3CH(CH2)CH3)2(iPr-amd)* → Al(CH3CH(CH2)CH3)2(iPr-amd)(g)", "times": "2", "rev-vdW-DF2": [1.64, 1.64, 4.8, 7.8, 9.9], "r²SCAN+rVV10": [1.75, 1.75, 3.6, 6.8, 9.0], "optB88-vdW": [1.84, 1.84, 2.7, 6.1, 8.4], "RPBE": [-0.98, 0.0, 13.0, 13.1, 13.1], "log10_prefactor": 22.2}, {"step": "CH3CH(CH2)CH3* → CH3C(CH2)CH3* + H*", "times": "11", "rev-vdW-DF2": [-0.17, 0.89, 4.6, 6.1, 7.2], "r²SCAN+rVV10": [-0.14, 0.95, 4.0, 5.6, 6.7], "optB88-vdW": [-0.22, 0.88, 4.8, 6.2, 7.3], "RPBE": [-0.02, 0.94, 4.1, 5.7, 6.8], "bonds_at_the_saddle": "C–H 2.06 Å", "log10_prefactor": 14.0}, {"step": "CH3C(CH2)CH3* → CH3C(CH2)CH3(g)", "times": "11", "rev-vdW-DF2": [1.48, 1.48, 2.0, 4.7, 6.6], "r²SCAN+rVV10": [1.55, 1.55, 1.3, 4.1, 6.1], "optB88-vdW": [1.56, 1.56, 1.3, 4.1, 6.0], "RPBE": [0.64, 0.64, 11.0, 12.1, 12.9], "log10_prefactor": 17.8}, {"step": "2 H* → H2*", "times": "11/2", "rev-vdW-DF2": [0.8, 2.4, 4.2, 5.6], "r²SCAN+rVV10": [0.92, 1.19, 0.9, 3.0, 4.5], "optB88-vdW": [0.87, 1.13, 1.5, 3.5, 5.0], "RPBE": [0.73, 2.3, 4.2, 5.6], "bonds_at_the_saddle": "H–H 0.92 Å", "log10_prefactor": 13.4}, {"step": "H2* → H2(g)", "times": "11/2", "rev-vdW-DF2": [0.05, 0.05, 11.5, 11.4, 11.3], "r²SCAN+rVV10": [0.05, 0.05, 11.5, 11.4, 11.3], "optB88-vdW": [0.06, 0.06, 11.3, 11.3, 11.2], "RPBE": [-0.01, 0.0, 12.1, 11.9, 11.8], "log10_prefactor": 11.8}]}]}, "competing_reactions": {"fastest_steps_of_each_reactant_and_ligand": {"Ni(iPr-amd)2*": [{"step": "Ni(iPr-amd)2* → Ni(iPr-amd)* + iPr-amd*", "values": "as above"}, {"step": "Ni(iPr-amd)2* → Ni(CH3CH(CH3)NC(CH3)NC(CH3)CH3)(iPr-amd)* + H*", "rev-vdW-DF2": [-0.07, 1.53, -1.4, 1.2, 3.0], "r²SCAN+rVV10": [-0.11, 1.63, -2.5, 0.3, 2.2], "optB88-vdW": [-0.14, 1.53, -1.4, 1.1, 3.0], "RPBE": [-0.1, 1.53, -1.4, 1.2, 3.0], "bonds_at_the_saddle": "C–H 1.99 Å", "log10_prefactor": 14.6}, {"step": "Ni(iPr-amd)2* + H* → Ni(iPr-amd)* + HiPr-amd*", "rev-vdW-DF2": [-0.66, 1.76, -4.6, -1.4, 0.8], "r²SCAN+rVV10": [-0.71, 1.87, -5.8, -2.4, 0.0], "optB88-vdW": [-0.56, 1.85, -5.6, -2.2, 0.2], "RPBE": [-0.92, 1.63, -3.2, -0.2, 1.8], "bonds_at_the_saddle": "Ni–N 2.94 Å, N–H 1.52 Å", "log10_prefactor": 14.1}, {"step": "Ni(iPr-amd)2* → Ni(iPr-amd)2(g)", "rev-vdW-DF2": [5.19, 5.19, -32.3, -22.7, -16.0], "r²SCAN+rVV10": [5.25, 5.25, -32.9, -23.2, -16.4], "optB88-vdW": [5.4, 5.4, -34.5, -24.5, -17.6], "RPBE": [2.07, 2.07, 0.9, 4.7, 7.3], "log10_prefactor": 22.9}], "Al(CH3CH(CH2)CH3)3*": [{"step": "Al(CH3CH(CH2)CH3)3* → Al(CH3CH(CH2)CH3)2* + CH3CH(CH2)CH3*", "values": "as above"}, {"step": "Al(CH3CH(CH2)CH3)3* → Al(CH3CH(CH2)CH3)3(g)", "rev-vdW-DF2": [1.48, 1.48, 3.4, 6.1, 7.9], "r²SCAN+rVV10": [1.59, 1.59, 2.2, 5.1, 7.1], "optB88-vdW": [1.57, 1.57, 2.4, 5.3, 7.2], "RPBE": [-0.3, 0.0, 13.0, 13.1, 13.1], "log10_prefactor": 19.1}], "iPr-amd*": [{"step": "iPr-amd* → CH3CH(CH3)NCCH3* + CH3CH(CH3)N*", "rev-vdW-DF2": [-0.87, 0.56, 7.3, 8.2, 8.8], "r²SCAN+rVV10": [-0.97, 0.57, 7.2, 8.1, 8.7], "optB88-vdW": [-0.95, 0.48, 8.2, 8.9, 9.4], "RPBE": [-0.47, 0.93, 3.4, 5.0, 6.1], "bonds_at_the_saddle": "C–N 2.02 Å", "log10_prefactor": 13.1}, {"step": "iPr-amd* → CH3CH(CH3)NC(CH3)NC(CH3)CH3* + H*", "rev-vdW-DF2": [-0.14, 1.07, 2.4, 4.0, 5.1], "r²SCAN+rVV10": [-0.11, 1.09, 2.1, 3.8, 4.9], "optB88-vdW": [-0.19, 1.06, 2.5, 4.1, 5.2], "RPBE": [0.08, 1.61, -3.4, -0.8, 1.1], "bonds_at_the_saddle": "C–H 1.65 Å", "log10_prefactor": 13.4}], "CH3CH(CH2)CH3*": [{"step": "CH3CH(CH2)CH3* → CH3C(CH2)CH3* + H*", "values": "as above"}]}, "the_precursor_alone": {"about": "One dose and purge of the precursor on the clean face at 400 °C, in rev-vdW-DF2's simulation.", "gases_given_off_less_taken_up_per_nm2": {"H2(g)": 7.9, "CH3CH(CH3)NCHCH3(g)": 3.3, "Ni(iPr-amd)2(g)": -2.1, "CH3CCH(g)": 1.1, "C2H2(g)": 0.5, "CH3CH(CH3)NC(CH3)NC(CH3)CH3(g)": 0.012}, "left_on_each_nm2": {"N*": 4.2, "CH2CC*": 2.9, "Al(iPr-amd)*": 0.49, "CH*": 0.078, "C2*": 0.066, "C*": 0.051}, "one_of_its_routes": "Ni2Al3(s) + Ni(iPr-amd)2(g) → 3 NiAl(s) + 2 CH3CH(CH3)NCHCH3(g) + 2 CH3CCH(g) + 2 H2(g) + 2 N*", "steps": [{"step": "Ni(iPr-amd)2(g) → Ni(iPr-amd)2*", "values": "as above"}, {"step": "Ni(iPr-amd)2* → Ni(iPr-amd)* + iPr-amd*", "values": "as above"}, {"step": "Ni(iPr-amd)* → Ni* + iPr-amd*", "values": "as above"}, {"step": "iPr-amd* → CH3CH(CH3)NCCH3* + CH3CH(CH3)N*", "times": "2", "values": "as above"}, {"step": "CH3CH(CH3)N* → CH3C(CH3)N* + H*", "times": "2", "rev-vdW-DF2": [0.11, 0.64, 7.5, 8.4, 9.1], "r²SCAN+rVV10": [0.1, 0.74, 6.4, 7.6, 8.4], "optB88-vdW": [0.08, 0.63, 7.6, 8.6, 9.2], "RPBE": [0.19, 0.56, 8.3, 9.1, 9.7], "bonds_at_the_saddle": "C–H 1.60 Å", "log10_prefactor": 14.1}, {"step": "CH3C(CH3)N* → CH3CCH3* + N*", "times": "2", "rev-vdW-DF2": [-0.82, 0.85, 5.6, 7.1, 8.1], "r²SCAN+rVV10": [-0.92, 0.75, 6.6, 7.9, 8.9], "optB88-vdW": [-0.91, 0.75, 6.5, 7.9, 8.8], "RPBE": [-0.93, 0.75, 6.6, 7.9, 8.9], "bonds_at_the_saddle": "C–N 2.47 Å", "log10_prefactor": 14.5}, {"step": "CH3CCH3* → CH3CCH2* + H*", "times": "2", "rev-vdW-DF2": [0.09, 1.07, 3.1, 4.9, 6.1], "r²SCAN+rVV10": [-0.04, 1.1, 2.8, 4.6, 5.9], "optB88-vdW": [0.06, 1.06, 3.2, 5.0, 6.2], "RPBE": [0.32, 1.17, 2.1, 4.0, 5.4], "bonds_at_the_saddle": "C–H 1.75 Å", "log10_prefactor": 14.3}, {"step": "CH3CCH2* → CH3CCH* + H*", "times": "2", "rev-vdW-DF2": [-0.38, 0.55, 8.3, 9.1, 9.8], "r²SCAN+rVV10": [-0.32, 0.6, 7.8, 8.8, 9.5], "optB88-vdW": [-0.46, 0.53, 8.5, 9.3, 9.9], "RPBE": [-0.36, 0.57, 8.1, 9.0, 9.7], "bonds_at_the_saddle": "C–H 1.75 Å", "log10_prefactor": 14.0}, {"step": "CH3CH(CH3)NCCH3* + H* → CH3CH(CH3)NCHCH3*", "times": "2", "rev-vdW-DF2": [-0.04, 0.47, 8.5, 9.4, 10.0], "r²SCAN+rVV10": [0.04, 0.56, 7.6, 8.6, 9.4], "optB88-vdW": [0.01, 0.51, 8.0, 9.0, 9.7], "RPBE": [-0.26, 0.21, 11.3, 11.7, 12.0], "bonds_at_the_saddle": "C–H 1.56 Å", "log10_prefactor": 13.5}, {"step": "CH3CH(CH3)NCHCH3* → CH3CH(CH3)NCHCH3(g)", "times": "2", "rev-vdW-DF2": [2.25, 2.25, -4.5, -0.5, 2.3], "r²SCAN+rVV10": [2.36, 2.36, -5.7, -1.4, 1.5], "optB88-vdW": [2.36, 2.36, -5.7, -1.5, 1.5], "RPBE": [1.06, 1.06, 8.1, 10.0, 11.2], "log10_prefactor": 19.3}, {"step": "CH3CCH* → CH3CCH(g)", "times": "2", "rev-vdW-DF2": [2.66, 2.66, -10.2, -5.4, -2.0], "r²SCAN+rVV10": [2.8, 2.8, -11.7, -6.6, -3.0], "optB88-vdW": [2.72, 2.72, -10.8, -5.9, -2.4], "RPBE": [1.87, 1.87, -1.8, 1.6, 3.9], "log10_prefactor": 18.0}, {"step": "2 H* → H2*", "times": "2", "values": "as above"}, {"step": "H2* → H2(g)", "times": "2", "values": "as above"}, {"step": "Ni* → Ni(s)", "values": "as above"}, {"step": "Ni2Al3(s) → 2 NiAl(s) + Al*", "reaction_energy_eV": {"rev-vdW-DF2": 0.41, "r²SCAN+rVV10": 0.47, "optB88-vdW": 0.44, "RPBE": 0.33}}, {"step": "1/3 Ni(s) + Al* → 1/3 NiAl3(s)", "times": "3", "values": "as above"}, {"step": "1/2 NiAl3(s) → 1/2 NiAl(s) + Al*", "times": "2", "reaction_energy_eV": {"rev-vdW-DF2": 0.09, "r²SCAN+rVV10": 0.14, "optB88-vdW": 0.04, "RPBE": 0.05}}]}, "by_thermodynamics": {"about": "Each reactant's most favourable overall reaction by itself or with the film, whatever its rate, among the calculated solids and this network's gases, by rev-vdW-DF2's free energy at 300 °C.", "Ni(iPr-amd)2": {"reaction": "5 Ni2Al3(s) + Ni(iPr-amd)2(g) → 11 NiAl(s) + 4 AlN(s) + 15/2 C(s) + 17/2 CH4(g)", "electronic energy, and free energy at 200, 300 and 400 °C with each gas at 1 bar, in eV": {"rev-vdW-DF2": [-15.51, -20.81, -21.74, -22.65], "r²SCAN+rVV10": [-16.55, -21.85, -22.79, -23.7], "optB88-vdW": [-15.92, -21.22, -22.16, -23.06], "RPBE": [-14.46, -19.77, -20.7, -21.61]}, "agreement": "The functionals agree on the sign at 300 °C, where they differ by up to 2.09 eV, or 10% of its mean size."}, "Al(CH3CH(CH2)CH3)3": {"reaction": "Al(CH3CH(CH2)CH3)3(g) → 1/4 Al4C3(s) + 9/2 C(s) + 27/4 CH4(g)", "electronic energy, and free energy at 200, 300 and 400 °C with each gas at 1 bar, in eV": {"rev-vdW-DF2": [-2.94, -6.81, -7.52, -8.21], "r²SCAN+rVV10": [-3.08, -6.95, -7.65, -8.34], "optB88-vdW": [-2.96, -6.83, -7.54, -8.23], "RPBE": [-3.07, -6.94, -7.64, -8.34]}, "agreement": "The functionals agree on the sign at 300 °C, where they differ by up to 0.13 eV, or 2% of its mean size."}}, "decomposition_in_the_gas": {"method": "Single points in Gaussian bases in our DFT code, on PBE0-D3(BJ) structures, for the single steps that a search with the learned potential OrbMol-v2 found likeliest. Saddles have transition-state theory's rates, and bonds that break without one a ceiling, from rejoining at every collision. The rates are for 10 Pa of the vapour in 100 Pa of N2, and are forward ones alone, so less is lost where the products rejoin. Surfaces, chains and routes of several steps aren't counted, and can be far faster. Against 5 measured rates of silanes' and aluminium alkyls' eliminations at high pressure, the rates were off by a mean factor of 18.1 in ωB97M-V, 19.8 in PBE0-D3(BJ) and 86.0 in r²SCAN-D4. As free-energy barriers, in ωB97M-V, 8 differences between them of over 0.2 eV (0.68 on average) were 29% off, and 100% had the right sign. So ωB97M-V missed our pass mark (tenfold, with differences under 50% off and 85% right in sign). No transition metal's rate was checked, nor the slowing at low pressure. These rates aren't in the simulation.", "Ni(iPr-amd)2": {"no_result": "It isn't given here."}, "Al(CH3CH(CH2)CH3)3": {"fastest_at_400_°C": "Al(CH3CH(CH2)CH3)3 → AlH(CH3CH(CH2)CH3)2 + CH3C(CH2)CH3", "doubts": ["Some of these results are doubtful; see the notes after them."], "log10 of the calculated channels' forward rate per second at 200, 300 and 400 °C": {"ωB97M-V": [1.4, 3.6, 5.1], "PBE0-D3(BJ)": [2.2, 4.3, 5.7], "r²SCAN-D4": [3.6, 5.4, 6.4], "ωB97M(2)": [1.1, 3.3, 4.9], "CCSD(T)": [1.1, 3.3, 4.9]}, "notes_on_the_results": {"doubts": ["This molecule is one of the check's. At 140 °C and high pressure, ωB97M-V's rate for single molecules is 280 times too fast."]}}}}, "simulated_growth": {"about": "Simulated every 25 °C. Growth is the metal's atoms a nm² in the last cycle, and counts from 0.15. It's unlimited, as in chemical vapour deposition, if it's over 30 or if a dose of the precursor by itself still deposits over a quarter as much after 200 to 1,900 s of it, on the shared steps, which lack any traps or routes that this cycle's add. That deposit may then still be changing, by tenfold or more. What one reactant deposits otherwise is named at about that share, and etching is a net loss of the metal. Such rates assume an endless supply of gas. Self-limited growth needn't be saturated, since the cycle may clear the residues that stop a reactant by itself. A window is where growth is self-limited, the metal's share of the deposit is within 9 at.% of the film's, the precursor doesn't go on depositing with its residues, and no foreign solid is named. One is named only if it's favoured at the end of every dose (in unlimited growth, of the precursor's), among the elements and the incomplete set of compounds, nearly all binary, that were calculated. The face also has to hold over one atom a nm² of each of its foreign elements, even if only in whole ligands, so a solid may be favoured within a window too. Of several, the one that gains most for each of its atoms is named, though another may be more stable. Where the cycles swing, and no solid passes that test in all of them, one that passes it in over half of them is named. All four functionals put every checked deposition from a halide, a carbonyl or RuO4 too far uphill, by about half of its enthalpy's mean size, so a lack of growth, or etching, may be false even where they agree.", "doubt": "As the precursor lands, a ligand already lets go of much of its hold on the metal, so its binding includes that, and its first barriers aren't those of the whole molecule. Whether a search finds such a form is partly chance, and can make similar precursors' binding differ by over 2 eV. The precursor's carbon has no sink in the model's main runs, so any that stays shuts the face, and limits the growth by assumption. A lack of deposition by the precursor alone, or a window's upper end, is therefore no sign that it's stable. In the other limit, if its carbon can also become graphite with no barrier, which may be too easy, the precursor alone still stops up to 650 °C in rev-vdW-DF2. Other residues, or fragments that don't reach bare C, can still shut the face, so that is no sign of stability either. At 175 °C in optB88-vdW the cycles don't settle, but swing, and their mean is given. Such swings need the model's uniform layer, and may not be real. Near or below the simulated amounts of N*, DFT's layers rebuild the face or react, so their saturation is unsure, and a real face may go on reacting.", "rev-vdW-DF2": {"outcomes": {"50 to 150 °C": "no growth of Ni2Al3, with solid AlN favoured; the co-reactant by itself, from the clean face, goes on depositing its own metal", "175 to 225 °C": "growth, off the film's composition, with solid AlN favoured; the co-reactant by itself, from the clean face, goes on depositing its own metal", "250 to 325 °C": "the cycles deposit an excess of the co-reactant's metal, off the film's composition, with solid AlN favoured; the co-reactant by itself, from the clean face, goes on depositing its own metal", "350 to 425 °C": "the cycles deposit an excess of the co-reactant's metal, off the film's composition, with solid C favoured; the co-reactant by itself, from the clean face, goes on depositing its own metal", "450 °C": "the cycles deposit an excess of the co-reactant's metal, off the film's composition, with solid AlN favoured; the co-reactant by itself, from the clean face, goes on depositing its own metal", "475 to 550 °C": "the cycles deposit an excess of the co-reactant's metal, with solid AlN favoured; the co-reactant by itself, from the clean face, goes on depositing its own metal", "575 to 650 °C": "the cycles deposit an excess of the co-reactant's metal, off the film's composition, with solid AlN favoured; the co-reactant by itself, from the clean face, goes on depositing its own metal"}, "°C": [100, 150, 200, 250, 300, 350, 400], "Ni in a cycle": [0, 0, 0.43, 0.7, 0.32, 0.53, 0.43], "Al in a cycle": [-0.0066, 0, 1.1, 120, 280, 240, 280], "Ni from the precursor alone, with no sink for its carbon": [0, 0, 0, 0, 0.0052, 0.0091, 0.0053], "Ni from the precursor alone, if its residues can form solids, and its carbon graphite, with no barrier": [0, 0, 0, 0, 0.0071, 0.024, 0], "atoms from Al(CH3CH(CH2)CH3)3 alone, in one dose after a long exposure of the clean face": [84, 1900, 28000, 57000, 55000, 170000, 460000], "still_changing_in_the_last_cycle": "75, 150, 225 to 250, 325 and 400 to 475 °C", "earlier_cycles_that_did_grow_where_the_last_doesn't,_if_ten_or_more": {"75 °C": 10}, "C left in broken ligands by its first dose": [8.8, 13, 9.3, 9.1, 8.9, 9.1, 9.0], "at_150_°C_where_the_cycles_give_no_growth": {"left_on_each_nm2": {"N*": 4.7, "CH2CCH*": 2.8, "Al(CH3CH(CH2)CH3)*": 2.6, "Al*": 1.2}, "most_limiting_step": "The face is still slowly filling with C and N, of which the doses remove less than they bring."}}, "r²SCAN+rVV10": {"outcomes": {"50 to 150 °C": "no growth of Ni2Al3, with solid AlN favoured; the co-reactant by itself, from the clean face, goes on depositing its own metal", "175 to 250 °C": "growth, off the film's composition, with solid AlN favoured; the co-reactant by itself, from the clean face, goes on depositing its own metal", "275 to 350 °C": "the cycles deposit an excess of the co-reactant's metal, off the film's composition, with solid AlN favoured; the co-reactant by itself, from the clean face, goes on depositing its own metal", "375 to 650 °C": "the cycles deposit an excess of the co-reactant's metal, with solid AlN favoured; the co-reactant by itself, from the clean face, goes on depositing its own metal"}, "°C": [100, 150, 200, 250, 300, 350, 400], "Ni in a cycle": [0.0066, 0.12, 0.28, 0.38, 0.62, 0.17, 0.1], "Al in a cycle": [0.0084, 0.19, 2.3, 28, 300, 1200, 4600], "Ni from the precursor alone, with no sink for its carbon": [0, 0.013, 0, 0, 0, 0, 0], "Ni from the precursor alone, if its residues can form solids, and its carbon graphite, with no barrier": [0, 0.013, 0, 0, 0, 0, 0], "atoms from Al(CH3CH(CH2)CH3)3 alone, in one dose after a long exposure of the clean face": [21, 340, 5700, 55000, 66000, 97000, 320000], "still_changing_in_the_last_cycle": "225 to 275 and 525 to 550 °C", "earlier_cycles_that_did_grow_where_the_last_doesn't,_if_ten_or_more": {"150 °C": 47}, "C left in broken ligands by its first dose": [0.58, 2.0, 8.5, 10, 9.3, 8.3, 7.2], "at_150_°C_where_the_cycles_give_no_growth": {"left_on_each_nm2": {"N*": 2.6, "CH2CCH*": 2.6, "Al*": 2.5, "Al(CH3CH(CH2)CH3)(iPr-amd)*": 1.1}}}, "optB88-vdW": {"outcomes": {"50 to 125 °C": "no growth of Ni2Al3, with solid AlN favoured; the co-reactant by itself, from the clean face, goes on depositing its own metal", "150 °C": "the cycles deposit an excess of the co-reactant's metal, with solid AlN favoured; the co-reactant by itself, from the clean face, goes on depositing its own metal", "175 °C": "growth, off the film's composition, with solid AlN favoured; the co-reactant by itself, from the clean face, goes on depositing its own metal", "200 °C": "growth, with solid AlN favoured; the co-reactant by itself, from the clean face, goes on depositing its own metal", "225 °C": "growth, off the film's composition, with solid AlN favoured; the co-reactant by itself, from the clean face, goes on depositing its own metal", "250 to 275 °C": "the cycles deposit an excess of the co-reactant's metal, off the film's composition, with solid AlN favoured; the co-reactant by itself, from the clean face, goes on depositing its own metal", "300 °C": "the cycles deposit an excess of the co-reactant's metal, with solid AlN favoured; the co-reactant by itself, from the clean face, goes on depositing its own metal", "325 °C": "the cycles deposit an excess of the co-reactant's metal, off the film's composition, with solid AlN favoured; the co-reactant by itself, from the clean face, goes on depositing its own metal", "350 to 400 °C": "the cycles deposit an excess of the co-reactant's metal, off the film's composition, with solid C favoured; the co-reactant by itself, from the clean face, goes on depositing its own metal", "425 to 475 °C": "the cycles deposit an excess of the co-reactant's metal, off the film's composition, with solid AlN favoured; the co-reactant by itself, from the clean face, goes on depositing its own metal", "500 °C": "the cycles deposit an excess of the co-reactant's metal, with solid AlN favoured; the co-reactant by itself, from the clean face, goes on depositing its own metal", "525 to 650 °C": "the cycles deposit an excess of the co-reactant's metal, off the film's composition, with solid AlN favoured; the co-reactant by itself, from the clean face, goes on depositing its own metal"}, "°C": [100, 150, 200, 250, 300, 350, 400], "Ni in a cycle": [0, 0.1, 0.3, 0.66, 0.12, 0.64, 0.6], "Al in a cycle": [0, 15, 0.47, 190, 1500, 210, 370], "Ni from the precursor alone, with no sink for its carbon": [0, 0, 0, 0, 0, 0.0093, 0.011], "Ni from the precursor alone, if its residues can form solids, and its carbon graphite, with no barrier": [0, 0, 0, 0, 0.0083, 0.0089, 0], "atoms from Al(CH3CH(CH2)CH3)3 alone, in one dose after a long exposure of the clean face": [52, 1000, 13000, 3600, 24000, 69000, 210000], "still_changing_in_the_last_cycle": "50, 150, 225 to 275, 425 to 475 and 550 °C", "where_the_layer_swings_from_cycle_to_cycle_so_that_the_last_ones'_mean_is_given": "175 °C", "C left in broken ligands by its first dose": [12, 10, 9.2, 9.3, 9.0, 9.0, 9.1], "at_125_°C_where_the_cycles_give_no_growth": {"left_on_each_nm2": {"N*": 4.4, "CH2CCH*": 2.7, "Ni*": 1.1, "Al(iPr-amd)*": 1.1}, "most_limiting_step": "CH3CCH* → CH3CCH(g), in the dose and purge of Al(CH3CH(CH2)CH3)3. Its barrier on the bare face is 2.72 eV. Made ten times faster both ways, it raises the growth a few cycles later from 0.0015 to 0.0037, the most of 17 tried that pile up no residue. Over the last 20 of 200 more cycles the mean growth is 0.075 with that haste, and 0.001 without."}}, "RPBE": {"outcomes": {"50 to 225 °C": "no growth of Ni2Al3, with solid AlN favoured", "250 to 650 °C": "no growth of Ni2Al3, with solid C favoured"}, "°C": [100, 150, 200, 250, 300, 350, 400], "Ni in a cycle": [0, 0, 0, 0, 0, 0, 0], "Al in a cycle": [0, 0, 0, 0, 0.0052, 0.0085, 0.011], "Ni from the precursor alone, with no sink for its carbon": [0, 0, 0, 0, 0, 0, 0], "Ni from the precursor alone, if its residues can form solids, and its carbon graphite, with no barrier": [0, 0, 0, 0, 0, 0, 0], "still_changing_in_the_last_cycle": "450 to 650 °C", "C left in broken ligands by its first dose": [6.5, 6.1, 5.3, 4.6, 3.0, 1.7, 1.2], "at_400_°C_where_the_cycles_give_no_growth": {"left_on_each_nm2": {"N*": 2.9, "CH*": 1.1, "Al*": 0.93, "C*": 0.14}, "most_limiting_step": "The face is still slowly filling with N, of which the doses remove less than they bring."}}, "rev-vdW-DF2, if every adsorbate crowds every other": {"50 °C": "no growth of Ni2Al3, with solid AlN favoured", "75 to 300 °C": "no growth of Ni2Al3, with solid AlN favoured; the co-reactant by itself, from the clean face, goes on depositing its own metal", "325 to 350 °C": "no growth of Ni2Al3, with solid AlN favoured", "375 to 650 °C": "no growth of Ni2Al3, with solid AlN favoured; the co-reactant by itself, from the clean face, goes on depositing its own metal"}}, "one_simulated_cycle": {"about": "Cycle 100 of rev-vdW-DF2's simulation at 175 °C, on each nm². Only the largest amounts are given.", "doses": [{"dose": "Ni(iPr-amd)2", "gases_given_off_less_taken_up": {"Ni(iPr-amd)2(g)": -0.31, "Al(CH3CH(CH2)CH3)3(g)": 0.25, "H2(g)": 0.036, "CH3C(CH2)CH3(g)": 0.021, "Al(CH3CH(CH2)CH3)2(iPr-amd)(g)": 0.021}, "left_after_its_purge": {"Al*": 12, "N*": 4.7, "CH2CCH*": 2.7, "Al(CH3CH(CH2)CH3)(iPr-amd)*": 1.2, "CH2CC*": 0.082}, "change_in_solids": {"Al(s)": -0.35, "NiAl3(s)": 0.28}}, {"dose": "Al(CH3CH(CH2)CH3)3", "gases_given_off_less_taken_up": {"CH3C(CH2)CH3(g)": 80, "H2(g)": 40, "Al(CH3CH(CH2)CH3)3(g)": -27, "Al(CH3CH(CH2)CH3)2(iPr-amd)(g)": 0.59}, "left_after_its_purge": {"Al*": 12, "N*": 4.7, "CH2CCH*": 2.7, "Al(CH3CH(CH2)CH3)*": 1.4, "Al(CH3CH(CH2)CH3)(iPr-amd)*": 0.67}, "change_in_solids": {"Al(s)": 26}}]}, "simulated_window_up_to_400_°C": {"rev-vdW-DF2": "none", "r²SCAN+rVV10": "none", "optB88-vdW": "none", "RPBE": "none", "agreement": "No functional has one.", "rev-vdW-DF2, if every adsorbate crowds every other": "none"}}